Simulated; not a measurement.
{"formula": "CdZnTe2", "space_group": "P3m1", "property": "self-trapping of a carrier as a small polaron", "of": {"carrier": "hole"}, "method": {"name": "r²SCAN+rVV10 supercell at one k-point, searched from several distortions in PBEsol, with the carrier's self-interaction avoided by taking its energy from an orbital of the distorted, neutral cell and its forces from a run with a twentieth of it", "program": "VASP 6.6.1, with our DFT code for the permittivities", "known_error": "In 34 cases in oxides and halides, of which only three were free holes, it agreed with measurement on whether a carrier traps itself."}, "notes": ["A starting distortion around a single atom was calculated for Te, and for no other element.", "The values leave out spin–orbit coupling.", "The remaining notes are on the crystal's structure and ground state.", "The gap in r²SCAN+rVV10 is typically 20 to 30% too narrow, by our tests.", "With spin–orbit coupling a gap in r²SCAN+rVV10 is usually too narrow, so it needn't be nearer the real one than the gap without."], "structure": {"cell": {"a": 4.434, "c": 7.355}, "sites": [["Cd", "1a", 0, 0, 0], ["Zn", "1b", "1/3", "2/3", 0.4924], ["Te", "1a", 0, 0, 0.3819], ["Te", "1b", "1/3", "2/3", 0.8508]], "relaxed_in": "r²SCAN+rVV10", "starting_structure": "a calculated one from the Alexandria database"}, "values": {"trapping_energy_eV": 0.0}, "ground_state": {"method": "r²SCAN+rVV10", "program": "our DFT code", "energy_above_hull_meV_per_atom": 25, "magnetic_order": "none"}, "notes_on_the_results": {"notes": ["The supercell has 48 atoms, and its images lie 11.5 Å apart. In that cell, at one mean-value k-point, away from Γ, VASP relaxed four starting distortions with PBEsol, in which none bound the hole, and then the likeliest of them with r²SCAN+rVV10. In r²SCAN+rVV10, at that k-point, the undistorted cell's highest filled orbital is 82% on Te, 12% on Cd and 6% on Zn, counting only what lies within spheres about the atoms.", "No self-trapped hole was found. From the likeliest starting structure it spread too far to count as localised in both functionals, even when the forces that it exerts on the atoms were artificially increased. So the trapping energy is given as 0. A large polaron, wider than the cell, isn't ruled out.", "The remaining notes are on the crystal's structure and ground state.", "Another structure of this formula, one from the Materials Project in space group I-42d, lies 22 meV per atom below the crystal."]}, "run_times": {"this_property": ["Our DFT code, r²SCAN single point, 2 runs (4 atoms): 3 s (75 k-points) and 6 s (375 k-points) on 4 vCPUs (AMD EPYC).", "Our DFT code, r²SCAN single point with band energies, 2 runs (4 atoms, 75 k-points): 4 s (bands at 7 k-points) and 7 s (bands at 68 k-points) on 4 vCPUs (AMD EPYC).", "Our DFT code, r²SCAN DFPT Γ-point phonons, permittivity and Born charges with their ground state (4 atoms, 240 k-points, 756-point k-mesh for the density and further k-points of its own for the field's response): 38 s on 16 vCPUs (AMD EPYC)."]}}